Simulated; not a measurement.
{"formula": "Ca2Rh3Al9", "space_group": "Cmcm", "property": "relaxed structure and formation energy", "method": {"name": "r²SCAN", "program": "dft", "known_error": "On alloys and other crystals with few anions or none in our tests, it missed measured formation enthalpies by 0.05 eV per atom and volumes by 1.5% on average. Its competing phases and elements may have used any of our builds. Put on one zero, their energies agreed within 0.13 meV per atom in nine of ten, but about one magnetic run in fifty ended in another state."}, "notes": ["A learned potential took the relaxation's first steps, and DFT finished it. No distortion of lower symmetry was looked for, except any that an order of spins or orbitals brings, so the crystal may be unstable against one.", "The hull is built from a list of measured and predicted phases of these elements, in the same method. Most of those were relaxed by a learned potential and then loosely by DFT, which in a few left the potential's cell as it was.", "In our tests the cohesive energies of 22 transition metals missed by 0.4 eV per atom on average, and a compound carries its elements' errors in proportion.", "The states at the Fermi level are averaged over about 0.1 eV.", "A label such as Rh1 counts that element's sites, in the structure's order.", "The formation energy is relative to fcc Ca, fcc Rh and fcc Al.", "Our list of phases has no other structure of this formula, so none was compared."], "values": {"formation_energy_eV_per_atom": -0.753, "energy_above_hull_meV_per_atom": 9, "cohesive_energy_eV_per_atom": 4.53, "band_gap_eV": 0.0, "states_at_fermi_level_per_eV_per_atom": 0.35, "unenhanced_sommerfeld_coefficient_mJ_per_K2_per_mol_of_atoms": 0.83, "density_g_per_cm3": 4.45, "volume_Å3_per_atom": 16.85, "magnetic_order": "none", "dimensions_of_bonding": 3, "is_polar": false, "nearest_neighbours_Å": {"Rh–Al": 2.54, "Ca–Al": 3.05}, "neighbours": {"Ca": "11 Al at 3.05 to 3.15 Å and 6 Rh (2 at 3.41, 2 at 3.47 and 2 at 3.50 Å)", "Rh1": "8 Al (2 at 2.58 and 6 at 2.60 Å) and 4 Ca at 3.41 Å [icosahedron]", "Rh2": "8 Al at 2.54 to 2.61 Å", "Al1": "2 Rh at 2.60 Å, 8 Al (2 at 2.73, 4 at 2.77 and 2 at 3.19 Å) and 2 Ca at 3.08 Å [distorted icosahedron]", "Al2": "3 Rh (1 at 2.58 and 2 at 2.59 Å), 8 Al at 2.64 to 3.22 Å and 2 Ca at 3.15 Å", "Al3": "2 Rh at 2.58 Å, 6 Al (2 at 2.73, 2 at 2.81 and 2 at 2.95 Å) and 2 Ca at 3.05 and 3.14 Å", "Al4": "3 Rh (1 at 2.54, 1 at 2.60 and 1 at 2.61 Å), 5 Al at 2.72 to 2.91 Å and 3 Ca (2 at 3.08 and 1 at 3.09 Å)"}, "lowest_mixture_of_other_formulas": [{"formula": "Ca3Rh4Al12", "space_group": "P6_3/mmc", "share_of_atoms": 0.887, "formation_energy_eV_per_atom": -0.768}, {"formula": "Rh2Al5", "space_group": "P6_3/mmc", "share_of_atoms": 0.077, "formation_energy_eV_per_atom": -0.797, "structure_is_from": "the Materials Project"}, {"formula": "CaRh2Al10", "space_group": "Cmcm", "share_of_atoms": 0.036, "formation_energy_eV_per_atom": -0.566, "structure_is_from": "Alexandria"}], "energy_above_that_mixture_meV_per_atom": 9}, "structure": {"cell": {"a": 12.924, "b": 7.608, "c": 9.594}, "sites": [["Ca", "8g", 0.1601, 0.1665, 0.25], ["Rh", "4a", 0, 0, 0], ["Rh", "8e", 0.328, 0, 0], ["Al", "4c", 0, 0.8674, 0.25], ["Al", "8f", 0, 0.3346, 0.0418], ["Al", "8g", 0.1056, 0.5572, 0.25], ["Al", "16h", 0.1666, 0.1692, 0.5707]], "relaxed_in": "r²SCAN", "before_relaxation": {"source": "a guess, made by putting other elements into another crystal's structure, and relaxing or resizing it with learned potentials", "space_group": "Cmcm", "cell": {"a": 12.987, "b": 7.612, "c": 9.611}, "sites": [["Ca", "8g", 0.1612, 0.1651, 0.25], ["Rh", "4a", 0, 0, 0], ["Rh", "8e", 0.3271, 0, 0], ["Al", "4c", 0, 0.8686, 0.25], ["Al", "8f", 0, 0.3364, 0.049], ["Al", "8g", 0.1066, 0.5547, 0.25], ["Al", "16h", 0.1658, 0.17, 0.5693]]}}, "notes_on_the_results": {"notes": ["The relaxed crystal is itself among the listed phases, one built by analogy with a form of Ca₂Ir₃Al₉.", "No lower state came from starting with parallel or opposed spins."]}, "run_times": {"relaxation_and_ground_state": ["The learned potential PET-MAD, first guess at the structure, which DFT may not use (28 atoms): 10 s on 4 vCPUs (Intel Xeon).", "r²SCAN single point (28 atoms, 3×3×3 k-mesh, spin-polarised): 38 s on 4 vCPUs (AMD EPYC).", "r²SCAN single point, 11 runs: from 7 s (28 atoms, 72 k-points, light settings) to 23 s (28 atoms, 72 k-points, spin-polarised, light settings) on 16 vCPUs (AMD EPYC), summing to 2.8 min.", "r²SCAN relaxation, 2 runs (28 atoms): 21 s (96 k-points, 6 steps) and 24 s (192 k-points, 5 steps) on 16 vCPUs (AMD EPYC).", "r²SCAN single point with band energies (28 atoms, 96 k-points, bands at 106 k-points): 23 s on 16 vCPUs (AMD EPYC).", "Together these used 67 vCPU-minutes."]}}